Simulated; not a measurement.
{"formula": "CsAg5Te3", "space_group": "P4_2/mnm", "property": "each d shell's own U and V, and the gap and moments with them", "method": {"name": "linear response for U and V, starting from the crystal as relaxed in r²SCAN+rVV10", "program": "dft", "settings": {"element": "Ag"}, "run_in": "PBEsol+U+V", "as_run": ["Linear response in the DFT code, in PBEsol, gives this crystal no U. Ag has a full d shell, with every orbital at least 97% filled, and a full shell barely responds to a shift of its levels, so that a U from it would mean nothing."], "in_general": "U, the repulsion within a d shell, and V, that with the ligands' p shells, come from their occupations' response to shifted levels, self-consistently in PBEsol, on the ground state's structure and magnetic order. A U belongs to its functional and orbitals, here the 2+ ions'. Gaps missed measured ones by 0.7 eV on average. A 3d oxide's valence top can be falsely O p, as in LiCoO₂. The DFT code calculates the states, their responses and each U and V. Our own scripts take means, gaps and orbitals' shares from its outputs, and the middle of any V that it gives only as a range."}, "structure": {"cell": {"a": 14.619, "c": 4.547}, "sites": [["Cs", "4f", 0.1114, 0.1114, 0], ["Ag", "4g", 0.1802, 0.8198, 0], ["Ag", "8i", 0.0143, 0.3977, 0], ["Ag", "8i", 0.211, 0.415, 0], ["Te", "4f", 0.3998, 0.3998, 0], ["Te", "8i", 0.1765, 0.6146, 0]], "relaxed_in": "r²SCAN+rVV10", "starting_structure": "a measured one from the Crystallography Open Database"}, "values": {"mean_U_by_linear_response_in_eV": null, "mean_V_to_the_ligands_by_linear_response_in_eV": null, "band_gap_by_PBEsol+U+V_in_eV": null, "largest_moment_of_an_atom_by_PBEsol+U+V_in_μB": null, "d_share_of_the_valence-band_top_by_PBEsol+U+V_in_%": null}, "notes_on_the_results": {"notes": ["Linear response in the DFT code, in PBEsol, gives this crystal no U. Ag has a full d shell, with every orbital at least 97% filled, and a full shell barely responds to a shift of its levels, so that a U from it would mean nothing."]}, "run_times": {"this_calculation": ["PBEsol+U+V ground state (36 atoms, 3 k-points): 28 s on 60 vCPUs (AMD EPYC)."]}}